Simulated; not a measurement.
{"formula": "YPt4GaAl2", "space_group": "R-3m", "property": "electric field gradients and quadrupole couplings", "method": {"name": "r²SCAN", "program": "dft", "known_error": "These runs use's own PAW data, which differ from the ground state's."}, "notes": ["The gradients are for atoms at rest. Vzz is the tensor's principal value of largest size. A coupling is the size of eQVzz/h, for the isotope's tabulated quadrupole moment Q (Stone, IAEA, INDC(NDS)-0833, 2021). A site's number counts its element's sites in the structure's order.", "Spin–orbit coupling is left out, which can move the gradients at and beside Pt. In our tests it moved some heavy elements' by next to nothing, and Bi's in Bi₂Se₃ by over half."], "caution": "Some of these results are doubtful; see the notes after them.", "structure": {"cell": {"a": 4.251, "c": 25.929}, "sites": [["Y", "3a", 0, 0, 0], ["Pt", "6c", 0, 0, 0.1348], ["Pt", "6c", 0, 0, 0.4031], ["Ga", "3b", 0, 0, 0.5], ["Al", "6c", 0, 0, 0.2438]], "relaxed_in": "r²SCAN", "starting_structure": "a calculated one from the Alexandria database"}, "values": {"sites": {"Y": {"Vzz_1e21_V_per_m2": -0.55, "asymmetry": 0.0}, "Pt1": {"Vzz_1e21_V_per_m2": 1.06, "asymmetry": 0.0, "Vzz_axis": "along c (towards a neighbouring Al)"}, "Pt2": {"Vzz_1e21_V_per_m2": -0.62, "asymmetry": 0.0, "Vzz_axis": "along c (towards a neighbouring Ga)"}, "Ga": {"Vzz_1e21_V_per_m2": 0.05, "asymmetry": 0.0, "isotope": "69Ga", "quadrupole_coupling_size_MHz": 0.21, "highest_NQR_line_MHz": 0.105}, "Al": {"Vzz_1e21_V_per_m2": 3.12, "asymmetry": 0.0, "isotope": "27Al", "quadrupole_coupling_size_MHz": 11.0, "highest_NQR_line_MHz": 3.31}}}, "ground_state": {"method": "r²SCAN", "program": "dft", "energy_above_hull_meV_per_atom": 86, "magnetic_order": "none"}, "notes_on_the_results": {"notes": ["At Pt1, a coarser mesh of k-points changes the gradient by 17%.", "By Löwdin's projections in the DFT code, Pt1's d orbitals hold 9.05 electrons, and dxy + dx²−y² − (dxz + dyz)/2 − dz² is −0.03, with z along the axis of Vzz; Pt2's d orbitals hold 9.04 electrons, and dxy + dx²−y² − (dxz + dyz)/2 − dz² is −0.07, with z along the axis of Vzz. These counts move charge from anions to cations, so they compare only between sites with like neighbours, and to about 0.03 electron. A positive imbalance makes Vzz more positive, but uneven p orbitals, which aren't counted, often outweigh it.", "The gradient at Pt1 and Pt2 is what is left of large parts that cancel.", "At Y, Ga and Al, a coarser mesh of k-points may change the gradient by up to a quarter, or by 0.04 × 10²¹ V/m² where it is small.", "We haven't compared a gradient at Pt1 and Pt2 with measurement, so the known error doesn't cover it."]}, "run_times": {"this_property": ["r²SCAN single point with electric field gradients (8 atoms, 3,200 k-points): 64 s on 4 vCPUs (Intel Xeon).", "r²SCAN single point with electric field gradients on a coarser k-mesh as a check (8 atoms, 1,350 k-points): 43 s on 4 vCPUs (Intel Xeon).", "r²SCAN single point (8 atoms, 722 k-points): 20 s on 4 vCPUs (AMD EPYC).", "Together these used 8.5 vCPU-minutes."]}}